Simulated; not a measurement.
{"formula": "K2BaNb2O7", "space_group": "I4/mmm", "property": "band gap under pressure", "method": {"name": "r²SCAN, from cells of slightly less and more volume with the shape and atoms relaxed, at 0 K", "program": "dft", "known_error": "In our tests of r²SCAN on nine mostly stiff crystals without moments, the gap's dE/d ln V was on average 1.0 eV from the measured one and its dE/dP 7 meV per GPa, though a soft crystal's error per GPa can be many times that."}, "notes": ["The remaining notes are on the crystal's structure and ground state.", "The gap in r²SCAN is typically 20 to 30% too narrow, by our tests."], "caution": "Some of these results are doubtful; see the notes after them.", "structure": {"cell": {"a": 4.025, "c": 21.872}, "sites": [["K", "4e", 0, 0, 0.1919], ["Ba", "2a", 0, 0, 0], ["Nb", "4e", 0, 0, 0.4006], ["O", "2b", 0, 0, 0.5], ["O", "4e", 0, 0, 0.3168], ["O", "8g", 0, 0.5, 0.0922]], "relaxed_in": "r²SCAN", "starting_structure": "a calculated one, made by putting other elements into a structure from the Materials Project or the Crystallography Open Database and relaxing it with the learned potential PET-OMat"}, "values": {"gap_slope_with_pressure_meV_per_GPa": 9.0, "gap_slope_with_log_volume_eV": -0.89, "least_direct_gap_slope_with_log_volume_eV": -0.77, "hydrostatic_bulk_modulus_GPa": 98.7}, "ground_state": {"method": "r²SCAN", "program": "dft", "energy_above_hull_meV_per_atom": 0, "band_gap_eV": 1.91, "magnetic_order": "none"}, "notes_on_the_results": {"notes": ["With 2% less and more volume (steps of 0.02 in ln V), and the shape and atoms relaxed, the pressure changes by +2.16 and −1.79 GPa, which is a bulk modulus of 98.7 GPa. Each 1% of volume changes a by 0.21% and c by 0.58%.", "The r²SCAN gap changes by +20 meV when squeezed and by −16 meV when stretched, so dE/d ln V is −0.89 eV and dE/dP is 9.0 meV per GPa.", "The least direct gap changes by +18 meV when squeezed and by −13 meV when stretched, so its dE/d ln V is −0.77 eV and its dE/dP is 7.8 meV per GPa.", "A slope of under 1 eV in the volume is within the method's error, so even its sign is unsure."]}, "run_times": {"this_property": ["r²SCAN relaxation in a fixed cell, 5 runs (12 atoms, 243 k-points): from 7 s (1 step) to 12 s (6 steps) on 16 vCPUs (Intel Xeon), summing to 51 s.", "r²SCAN single point with band energies, 3 runs (12 atoms, bands at 27 k-points): from 9 s (64 k-points) to 9 s (49 k-points) on 4 vCPUs (Intel Xeon), summing to 27 s.", "Together these used 15 vCPU-minutes."]}}